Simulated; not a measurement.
{"formula": "La5Co2Au2", "space_group": "P-1", "property": "Bader charges", "method": {"name": "r²SCAN, with Bader's analysis of the density", "program": "our DFT code", "known_error": "In our tests on over 100 crystals, our DFT code's and VASP's mean charges of an element differed by 0.01 e in the median, and by about 0.3 e at most, in perchlorates, where our DFT code's match a calculation with all the electrons."}, "notes": ["Sites are numbered by element in the order of the structure's list, and are given only where an element's atoms differ by 0.05 e or more.", "A Bader charge is not an oxidation state: in a salt it's usually smaller, and in an alloy it also counts how the atoms share the space.", "Our own script averages the atoms' charges, and gives any maximum of the density on a bond between two like atoms of a non-metal or metalloid to those atoms.", "Electrons between the atoms, as in an electride, count as an atom's unless the density has a maximum there.", "The values leave out spin–orbit coupling.", "The remaining notes are on the crystal's structure and ground state.", "r²SCAN puts the magnetic metals Cr, Fe and Co too low in energy beside many of their compounds, so one that has been made can seem unstable, most of all where that element is among its competing phases.", "r²SCAN can give a metal moments that are too large, or that the real one lacks, and can choose the wrong order."], "values": {"mean_charges_e": {"La": 1.17, "Co": -1.36, "Au": -1.56}, "charges_of_unlike_sites_e": {"La1": 0.85, "La2": 0.86, "La3": 1.33, "La4": 1.17, "La5": 1.16, "La6": 1.33}, "mean_basin_volumes_Å3": {"La": 24.7, "Co": 24.1, "Au": 33.3}}, "structure": {"cell": {"a": 7.635, "b": 7.696, "c": 8.712, "alpha": 90.15, "beta": 111.36, "gamma": 90.01}, "sites": [["La", "1a", 0, 0, 0], ["La", "1e", 0.5, 0.5, 0], ["La", "2i", 0.0563, 0.3237, 0.7116], ["La", "2i", 0.2291, 0.8226, 0.7598], ["La", "2i", 0.2717, 0.3212, 0.2394], ["La", "2i", 0.4409, 0.8231, 0.288], ["Co", "2i", 0.1042, 0.602, 0.9968], ["Co", "2i", 0.3968, 0.1007, 0.0074], ["Au", "2i", 0.17, 0.0277, 0.436], ["Au", "2i", 0.33, 0.5256, 0.5654]], "relaxed_in": "r²SCAN", "starting_structure": "a calculated one from the Alexandria database"}, "ground_state": {"method": "r²SCAN", "program": "our DFT code", "energy_above_hull_meV_per_atom": 93, "magnetic_order": "antiferromagnetic"}, "notes_on_the_results": {"notes": ["The remaining notes are on the crystal's structure and ground state.", "The crystal's structure is within 0.1 Å of space group P2_1/c.", "The crystal's relaxation began in space group Cmce with 18 atoms in the primitive cell, and didn't keep that symmetry."]}, "run_times": {"this_property": ["Our DFT code, r²SCAN single point with Bader charges (36 atoms, 96 k-points, spin-polarised): 23 min on 16 vCPUs (AMD EPYC)."]}}